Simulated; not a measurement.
{"series": "A molecule breaks one of a surface atom's bonds (the etchant: HF; the surface: α-cristobalite SiO₂(101) with 4.9 Si–H per nm²; the site: 1; the bond: to H; the atom's end groups: H; the atom's bonds to the solid: 3)", "what_changes": "the proton's relay", "about": "These values are gathered from the members' own records, and the series may have further members that aren't given here. A pair of members is compared in the methods that have both. The methods disagree on it if two put it in opposite orders, each by more than any stated margin, and it's otherwise too close to tell if one is within that margin. Signs are counted likewise. A percentage is null where the mean size is within the margin. Agreement between methods doesn't show that they're right.", "quantities": [{"quantity": "the barrier from the lowest earlier minimum on the surface to the saddle, in eV", "methods_and_checks": ["Plane-wave PAW DFT on slabs in VASP 6.6.1, with no zero-point terms. A learned potential proposed the structures, r²SCAN+rVV10 converged them, and any other method is a single point on those. Where 17 saddles from the same search were set against experiments, mostly for small molecules on silicon and metals, r²SCAN+rVV10's energy from the gas was off by 0.38 eV on average (70% of their mean size), and too low in 16. Against seven measured activation energies of eliminations from silanes, halodisilanes and germanes in the gas, r²SCAN+rVV10 with zero-point terms was off by 0.18 eV on average (8%), and missed our mark on the changes between like reactions (0.28 eV off, or about 100% of their mean size). On those molecules ωB97M-V (7%) and CCSD(T) (5%) met our marks. The highest step of one atom's removal didn't predict the measured activation energies of eight whole etches of Si and SiO₂, and missed our mark. Three of those, all by halogens or their atoms, had a stage for which no path to a stable product was found, and the other five were off by 0.8 eV on average (about 80%). These checks, and any counts of repeated searches, are from calculations in our DFT code, another code. The quickest 26 of 28 steps that were searched afresh in both codes had the same sort of outcome, though in one a search found only a part of the path. Their r²SCAN+rVV10 barriers and other energies differed by a mean 0.018 eV (under 2%), and by at most 0.05 eV but for two reaction energies (0.13 and 0.28 eV), whose searches probably found different products. The other 2 weren't compared. RPBE has no dispersion term, so can put a state that dispersion binds, as it does a large adsorbed molecule, far too high. The methods' agreement is therefore also counted without it. A value “on a cluster” is a hybrid's on the slab, corrected to the named method on a cluster that is cut from it, and so isn't independent of that hybrid's."], "members": [{"member": "HF", "r²SCAN+rVV10": 1.41, "CCSD(T) on a cluster": 1.79, "HSE06-D3(BJ)": 1.57, "rev-vdW-DF2": 1.39, "RPBE": 1.51, "ωB97M-V on a cluster": 1.63}, {"member": "H₂O", "r²SCAN+rVV10": 1.17, "CCSD(T) on a cluster": 1.5, "HSE06-D3(BJ)": 1.33, "rev-vdW-DF2": 1.19, "RPBE": 1.35, "ωB97M-V on a cluster": 1.37}, {"member": "NH₃", "note": "Only a later part of the step has a saddle."}, {"member": "none", "r²SCAN+rVV10": 1.48, "CCSD(T) on a cluster": 1.74, "HSE06-D3(BJ)": 1.59, "rev-vdW-DF2": 1.48, "RPBE": 1.57, "ωB97M-V on a cluster": 1.61}], "agreement": {"margin": 0.03, "all methods but CCSD(T) on a cluster and RPBE and ωB97M-V on a cluster": {"on_each_member's_sign": {"agree": 3, "disagree": 0}, "on_each_pair's_order": {"agree": 2, "disagree": 0, "too_close_to_tell": 1}}, "all methods": {"on_each_member's_sign": {"agree": 3, "disagree": 0}, "on_each_pair's_order": {"agree": 2, "disagree": 1}}, "HSE06-D3(BJ) against r²SCAN+rVV10": {"on_each_member's_sign": {"agree": 3, "disagree": 0}, "on_each_pair's_order": {"agree": 2, "disagree": 0, "too_close_to_tell": 1}, "mean_difference": 0.143, "mean_absolute_difference_as_percent_of_the_mean_size": 10.6, "mean_absolute_difference_in_changes_between_members_as_percent_of_their_mean_size": 16.1}, "rev-vdW-DF2 against r²SCAN+rVV10": {"on_each_member's_sign": {"agree": 3, "disagree": 0}, "on_each_pair's_order": {"agree": 3, "disagree": 0}, "mean_difference": 0.0, "mean_absolute_difference_as_percent_of_the_mean_size": 1.0, "mean_absolute_difference_in_changes_between_members_as_percent_of_their_mean_size": 12.9}, "CCSD(T) on a cluster against r²SCAN+rVV10": {"on_each_member's_sign": {"agree": 3, "disagree": 0}, "on_each_pair's_order": {"agree": 2, "disagree": 1}, "mean_difference": 0.323, "mean_absolute_difference_as_percent_of_the_mean_size": 23.9, "mean_absolute_difference_in_changes_between_members_as_percent_of_their_mean_size": 38.7}, "RPBE against r²SCAN+rVV10": {"on_each_member's_sign": {"agree": 3, "disagree": 0}, "on_each_pair's_order": {"agree": 3, "disagree": 0}, "mean_difference": 0.123, "mean_absolute_difference_as_percent_of_the_mean_size": 9.1, "mean_absolute_difference_in_changes_between_members_as_percent_of_their_mean_size": 29.0}, "ωB97M-V on a cluster against r²SCAN+rVV10": {"on_each_member's_sign": {"agree": 3, "disagree": 0}, "on_each_pair's_order": {"agree": 2, "disagree": 0, "too_close_to_tell": 1}, "mean_difference": 0.183, "mean_absolute_difference_as_percent_of_the_mean_size": 13.5, "mean_absolute_difference_in_changes_between_members_as_percent_of_their_mean_size": 29.0}}}, {"quantity": "the largest rise on the whole way from the reactants to the products, any desorption included, in eV", "methods_and_checks": ["Plane-wave PAW DFT on slabs in VASP 6.6.1, with no zero-point terms. A learned potential proposed the structures, r²SCAN+rVV10 converged them, and any other method is a single point on those. Where 17 saddles from the same search were set against experiments, mostly for small molecules on silicon and metals, r²SCAN+rVV10's energy from the gas was off by 0.38 eV on average (70% of their mean size), and too low in 16. Against seven measured activation energies of eliminations from silanes, halodisilanes and germanes in the gas, r²SCAN+rVV10 with zero-point terms was off by 0.18 eV on average (8%), and missed our mark on the changes between like reactions (0.28 eV off, or about 100% of their mean size). On those molecules ωB97M-V (7%) and CCSD(T) (5%) met our marks. The highest step of one atom's removal didn't predict the measured activation energies of eight whole etches of Si and SiO₂, and missed our mark. Three of those, all by halogens or their atoms, had a stage for which no path to a stable product was found, and the other five were off by 0.8 eV on average (about 80%). These checks, and any counts of repeated searches, are from calculations in our DFT code, another code. The quickest 26 of 28 steps that were searched afresh in both codes had the same sort of outcome, though in one a search found only a part of the path. Their r²SCAN+rVV10 barriers and other energies differed by a mean 0.018 eV (under 2%), and by at most 0.05 eV but for two reaction energies (0.13 and 0.28 eV), whose searches probably found different products. The other 2 weren't compared. RPBE has no dispersion term, so can put a state that dispersion binds, as it does a large adsorbed molecule, far too high. The methods' agreement is therefore also counted without it. A value “on a cluster” is a hybrid's on the slab, corrected to the named method on a cluster that is cut from it, and so isn't independent of that hybrid's."], "members": [{"member": "HF", "r²SCAN+rVV10": 1.41, "CCSD(T) on a cluster": 1.79, "HSE06-D3(BJ)": 1.57, "rev-vdW-DF2": 1.39, "RPBE": 1.51, "ωB97M-V on a cluster": 1.63}, {"member": "H₂O", "r²SCAN+rVV10": 1.17, "CCSD(T) on a cluster": 1.5, "HSE06-D3(BJ)": 1.33, "rev-vdW-DF2": 1.19, "RPBE": 1.35, "ωB97M-V on a cluster": 1.37}, {"member": "NH₃", "note": "Only a later part of the step has a saddle."}, {"member": "none", "r²SCAN+rVV10": 1.48, "CCSD(T) on a cluster": 1.74, "HSE06-D3(BJ)": 1.59, "rev-vdW-DF2": 1.48, "RPBE": 1.57, "ωB97M-V on a cluster": 1.61}], "agreement": {"margin": 0.03, "all methods but CCSD(T) on a cluster and RPBE and ωB97M-V on a cluster": {"on_each_member's_sign": {"agree": 3, "disagree": 0}, "on_each_pair's_order": {"agree": 2, "disagree": 0, "too_close_to_tell": 1}}, "all methods": {"on_each_member's_sign": {"agree": 3, "disagree": 0}, "on_each_pair's_order": {"agree": 2, "disagree": 1}}, "HSE06-D3(BJ) against r²SCAN+rVV10": {"on_each_member's_sign": {"agree": 3, "disagree": 0}, "on_each_pair's_order": {"agree": 2, "disagree": 0, "too_close_to_tell": 1}, "mean_difference": 0.143, "mean_absolute_difference_as_percent_of_the_mean_size": 10.6, "mean_absolute_difference_in_changes_between_members_as_percent_of_their_mean_size": 16.1}, "rev-vdW-DF2 against r²SCAN+rVV10": {"on_each_member's_sign": {"agree": 3, "disagree": 0}, "on_each_pair's_order": {"agree": 3, "disagree": 0}, "mean_difference": 0.0, "mean_absolute_difference_as_percent_of_the_mean_size": 1.0, "mean_absolute_difference_in_changes_between_members_as_percent_of_their_mean_size": 12.9}, "CCSD(T) on a cluster against r²SCAN+rVV10": {"on_each_member's_sign": {"agree": 3, "disagree": 0}, "on_each_pair's_order": {"agree": 2, "disagree": 1}, "mean_difference": 0.323, "mean_absolute_difference_as_percent_of_the_mean_size": 23.9, "mean_absolute_difference_in_changes_between_members_as_percent_of_their_mean_size": 38.7}, "RPBE against r²SCAN+rVV10": {"on_each_member's_sign": {"agree": 3, "disagree": 0}, "on_each_pair's_order": {"agree": 3, "disagree": 0}, "mean_difference": 0.123, "mean_absolute_difference_as_percent_of_the_mean_size": 9.1, "mean_absolute_difference_in_changes_between_members_as_percent_of_their_mean_size": 29.0}, "ωB97M-V on a cluster against r²SCAN+rVV10": {"on_each_member's_sign": {"agree": 3, "disagree": 0}, "on_each_pair's_order": {"agree": 2, "disagree": 0, "too_close_to_tell": 1}, "mean_difference": 0.183, "mean_absolute_difference_as_percent_of_the_mean_size": 13.5, "mean_absolute_difference_in_changes_between_members_as_percent_of_their_mean_size": 29.0}}}, {"quantity": "the saddle's energy from the gas, in eV", "methods_and_checks": ["Plane-wave PAW DFT on slabs in VASP 6.6.1, with no zero-point terms. A learned potential proposed the structures, r²SCAN+rVV10 converged them, and any other method is a single point on those. Where 17 saddles from the same search were set against experiments, mostly for small molecules on silicon and metals, r²SCAN+rVV10's energy from the gas was off by 0.38 eV on average (70% of their mean size), and too low in 16. Against seven measured activation energies of eliminations from silanes, halodisilanes and germanes in the gas, r²SCAN+rVV10 with zero-point terms was off by 0.18 eV on average (8%), and missed our mark on the changes between like reactions (0.28 eV off, or about 100% of their mean size). On those molecules ωB97M-V (7%) and CCSD(T) (5%) met our marks. The highest step of one atom's removal didn't predict the measured activation energies of eight whole etches of Si and SiO₂, and missed our mark. Three of those, all by halogens or their atoms, had a stage for which no path to a stable product was found, and the other five were off by 0.8 eV on average (about 80%). These checks, and any counts of repeated searches, are from calculations in our DFT code, another code. The quickest 26 of 28 steps that were searched afresh in both codes had the same sort of outcome, though in one a search found only a part of the path. Their r²SCAN+rVV10 barriers and other energies differed by a mean 0.018 eV (under 2%), and by at most 0.05 eV but for two reaction energies (0.13 and 0.28 eV), whose searches probably found different products. The other 2 weren't compared. RPBE has no dispersion term, so can put a state that dispersion binds, as it does a large adsorbed molecule, far too high. The methods' agreement is therefore also counted without it. A value “on a cluster” is a hybrid's on the slab, corrected to the named method on a cluster that is cut from it, and so isn't independent of that hybrid's."], "members": [{"member": "HF", "r²SCAN+rVV10": 0.63, "CCSD(T) on a cluster": 1.21, "HSE06-D3(BJ)": 0.91, "rev-vdW-DF2": 0.69, "RPBE": 1.25, "ωB97M-V on a cluster": 1.0}, {"member": "H₂O", "r²SCAN+rVV10": 0.33, "CCSD(T) on a cluster": 0.83, "HSE06-D3(BJ)": 0.57, "rev-vdW-DF2": 0.44, "RPBE": 1.1, "ωB97M-V on a cluster": 0.66}, {"member": "NH₃", "note": "Only a later part of the step has a saddle."}, {"member": "none", "r²SCAN+rVV10": 1.13, "CCSD(T) on a cluster": 1.51, "HSE06-D3(BJ)": 1.32, "rev-vdW-DF2": 1.19, "RPBE": 1.53, "ωB97M-V on a cluster": 1.37}], "agreement": {"margin": 0.03, "all methods but CCSD(T) on a cluster and RPBE and ωB97M-V on a cluster": {"on_each_member's_sign": {"agree": 3, "disagree": 0}, "on_each_pair's_order": {"agree": 3, "disagree": 0}}, "all methods": {"on_each_member's_sign": {"agree": 3, "disagree": 0}, "on_each_pair's_order": {"agree": 3, "disagree": 0}}, "HSE06-D3(BJ) against r²SCAN+rVV10": {"on_each_member's_sign": {"agree": 3, "disagree": 0}, "on_each_pair's_order": {"agree": 3, "disagree": 0}, "mean_difference": 0.237, "mean_absolute_difference_as_percent_of_the_mean_size": 34.0, "mean_absolute_difference_in_changes_between_members_as_percent_of_their_mean_size": 11.2}, "rev-vdW-DF2 against r²SCAN+rVV10": {"on_each_member's_sign": {"agree": 3, "disagree": 0}, "on_each_pair's_order": {"agree": 3, "disagree": 0}, "mean_difference": 0.0767, "mean_absolute_difference_as_percent_of_the_mean_size": 11.0, "mean_absolute_difference_in_changes_between_members_as_percent_of_their_mean_size": 6.3}, "CCSD(T) on a cluster against r²SCAN+rVV10": {"on_each_member's_sign": {"agree": 3, "disagree": 0}, "on_each_pair's_order": {"agree": 3, "disagree": 0}, "mean_difference": 0.487, "mean_absolute_difference_as_percent_of_the_mean_size": 69.9, "mean_absolute_difference_in_changes_between_members_as_percent_of_their_mean_size": 25.0}, "RPBE against r²SCAN+rVV10": {"on_each_member's_sign": {"agree": 3, "disagree": 0}, "on_each_pair's_order": {"agree": 3, "disagree": 0}, "mean_difference": 0.597, "mean_absolute_difference_as_percent_of_the_mean_size": 85.6, "mean_absolute_difference_in_changes_between_members_as_percent_of_their_mean_size": 46.2}, "ωB97M-V on a cluster against r²SCAN+rVV10": {"on_each_member's_sign": {"agree": 3, "disagree": 0}, "on_each_pair's_order": {"agree": 3, "disagree": 0}, "mean_difference": 0.313, "mean_absolute_difference_as_percent_of_the_mean_size": 45.0, "mean_absolute_difference_in_changes_between_members_as_percent_of_their_mean_size": 16.2}}}, {"quantity": "the adsorption energy, in eV", "methods_and_checks": ["Plane-wave PAW DFT on slabs in VASP 6.6.1, with no zero-point terms. A learned potential proposed the structures, r²SCAN+rVV10 converged them, and any other method is a single point on those. Where 17 saddles from the same search were set against experiments, mostly for small molecules on silicon and metals, r²SCAN+rVV10's energy from the gas was off by 0.38 eV on average (70% of their mean size), and too low in 16. Against seven measured activation energies of eliminations from silanes, halodisilanes and germanes in the gas, r²SCAN+rVV10 with zero-point terms was off by 0.18 eV on average (8%), and missed our mark on the changes between like reactions (0.28 eV off, or about 100% of their mean size). On those molecules ωB97M-V (7%) and CCSD(T) (5%) met our marks. The highest step of one atom's removal didn't predict the measured activation energies of eight whole etches of Si and SiO₂, and missed our mark. Three of those, all by halogens or their atoms, had a stage for which no path to a stable product was found, and the other five were off by 0.8 eV on average (about 80%). These checks, and any counts of repeated searches, are from calculations in our DFT code, another code. The quickest 26 of 28 steps that were searched afresh in both codes had the same sort of outcome, though in one a search found only a part of the path. Their r²SCAN+rVV10 barriers and other energies differed by a mean 0.018 eV (under 2%), and by at most 0.05 eV but for two reaction energies (0.13 and 0.28 eV), whose searches probably found different products. The other 2 weren't compared. RPBE has no dispersion term, so can put a state that dispersion binds, as it does a large adsorbed molecule, far too high. The methods' agreement is therefore also counted without it. A value “on a cluster” is a hybrid's on the slab, corrected to the named method on a cluster that is cut from it, and so isn't independent of that hybrid's."], "members": [{"member": "HF", "r²SCAN+rVV10": -0.78, "CCSD(T) on a cluster": -0.58, "HSE06-D3(BJ)": -0.66, "rev-vdW-DF2": -0.7, "RPBE": -0.26, "ωB97M-V on a cluster": -0.62}, {"member": "H₂O", "r²SCAN+rVV10": -0.84, "CCSD(T) on a cluster": -0.67, "HSE06-D3(BJ)": -0.76, "rev-vdW-DF2": -0.76, "RPBE": -0.25, "ωB97M-V on a cluster": -0.72}, {"member": "NH₃", "note": "Its own record lists a doubt. Its path starts with one bond already parted, for which no saddle was located.", "r²SCAN+rVV10": -0.98, "CCSD(T) on a cluster": -0.79, "HSE06-D3(BJ)": -0.9, "rev-vdW-DF2": -0.89, "RPBE": -0.33, "ωB97M-V on a cluster": -0.84}, {"member": "none", "r²SCAN+rVV10": -0.35, "CCSD(T) on a cluster": -0.23, "HSE06-D3(BJ)": -0.26, "rev-vdW-DF2": -0.29, "RPBE": -0.03, "ωB97M-V on a cluster": -0.25}], "agreement": {"margin": 0.03, "all methods but CCSD(T) on a cluster and RPBE and ωB97M-V on a cluster": {"on_each_member's_sign": {"agree": 4, "disagree": 0}, "on_each_pair's_order": {"agree": 6, "disagree": 0}}, "all methods": {"on_each_member's_sign": {"agree": 3, "disagree": 0, "too_close_to_tell": 1}, "on_each_pair's_order": {"agree": 5, "disagree": 0, "too_close_to_tell": 1}}, "HSE06-D3(BJ) against r²SCAN+rVV10": {"on_each_member's_sign": {"agree": 4, "disagree": 0}, "on_each_pair's_order": {"agree": 6, "disagree": 0}, "mean_difference": 0.0925, "mean_absolute_difference_as_percent_of_the_mean_size": 12.5, "mean_absolute_difference_in_changes_between_members_as_percent_of_their_mean_size": 6.7}, "rev-vdW-DF2 against r²SCAN+rVV10": {"on_each_member's_sign": {"agree": 4, "disagree": 0}, "on_each_pair's_order": {"agree": 6, "disagree": 0}, "mean_difference": 0.0775, "mean_absolute_difference_as_percent_of_the_mean_size": 10.5, "mean_absolute_difference_in_changes_between_members_as_percent_of_their_mean_size": 4.6}, "CCSD(T) on a cluster against r²SCAN+rVV10": {"on_each_member's_sign": {"agree": 4, "disagree": 0}, "on_each_pair's_order": {"agree": 6, "disagree": 0}, "mean_difference": 0.17, "mean_absolute_difference_as_percent_of_the_mean_size": 23.1, "mean_absolute_difference_in_changes_between_members_as_percent_of_their_mean_size": 13.3}, "RPBE against r²SCAN+rVV10": {"on_each_member's_sign": {"agree": 3, "disagree": 0, "too_close_to_tell": 1}, "on_each_pair's_order": {"agree": 5, "disagree": 0, "too_close_to_tell": 1}, "mean_difference": 0.52, "mean_absolute_difference_as_percent_of_the_mean_size": 70.5, "mean_absolute_difference_in_changes_between_members_as_percent_of_their_mean_size": 54.4}, "ωB97M-V on a cluster against r²SCAN+rVV10": {"on_each_member's_sign": {"agree": 4, "disagree": 0}, "on_each_pair's_order": {"agree": 6, "disagree": 0}, "mean_difference": 0.13, "mean_absolute_difference_as_percent_of_the_mean_size": 17.6, "mean_absolute_difference_in_changes_between_members_as_percent_of_their_mean_size": 10.3}}}, {"quantity": "the reaction energy, in eV", "methods_and_checks": ["Plane-wave PAW DFT on slabs in VASP 6.6.1, with no zero-point terms. A learned potential proposed the structures, r²SCAN+rVV10 converged them, and any other method is a single point on those. Where 17 saddles from the same search were set against experiments, mostly for small molecules on silicon and metals, r²SCAN+rVV10's energy from the gas was off by 0.38 eV on average (70% of their mean size), and too low in 16. Against seven measured activation energies of eliminations from silanes, halodisilanes and germanes in the gas, r²SCAN+rVV10 with zero-point terms was off by 0.18 eV on average (8%), and missed our mark on the changes between like reactions (0.28 eV off, or about 100% of their mean size). On those molecules ωB97M-V (7%) and CCSD(T) (5%) met our marks. The highest step of one atom's removal didn't predict the measured activation energies of eight whole etches of Si and SiO₂, and missed our mark. Three of those, all by halogens or their atoms, had a stage for which no path to a stable product was found, and the other five were off by 0.8 eV on average (about 80%). These checks, and any counts of repeated searches, are from calculations in our DFT code, another code. The quickest 26 of 28 steps that were searched afresh in both codes had the same sort of outcome, though in one a search found only a part of the path. Their r²SCAN+rVV10 barriers and other energies differed by a mean 0.018 eV (under 2%), and by at most 0.05 eV but for two reaction energies (0.13 and 0.28 eV), whose searches probably found different products. The other 2 weren't compared. RPBE has no dispersion term, so can put a state that dispersion binds, as it does a large adsorbed molecule, far too high. The methods' agreement is therefore also counted without it. A value “on a cluster” is a hybrid's on the slab, corrected to the named method on a cluster that is cut from it, and so isn't independent of that hybrid's. A relay comes back unchanged, so it can't change this energy. Any differences here only show which forms of the surface and the product each case's search found."], "members": [{"member": "HF", "r²SCAN+rVV10": -1.5, "CCSD(T) on a cluster": -1.44, "HSE06-D3(BJ)": -1.32, "rev-vdW-DF2": -1.37, "RPBE": -1.24, "ωB97M-V on a cluster": -1.41}, {"member": "H₂O", "r²SCAN+rVV10": -1.5, "CCSD(T) on a cluster": -1.44, "HSE06-D3(BJ)": -1.32, "rev-vdW-DF2": -1.37, "RPBE": -1.24, "ωB97M-V on a cluster": -1.41}, {"member": "NH₃", "note": "Its own record lists a doubt.", "r²SCAN+rVV10": -1.5, "CCSD(T) on a cluster": -1.44, "HSE06-D3(BJ)": -1.32, "rev-vdW-DF2": -1.37, "RPBE": -1.24, "ωB97M-V on a cluster": -1.41}, {"member": "none", "r²SCAN+rVV10": -1.5, "CCSD(T) on a cluster": -1.44, "HSE06-D3(BJ)": -1.33, "rev-vdW-DF2": -1.37, "RPBE": -1.24, "ωB97M-V on a cluster": -1.41}], "agreement": {"margin": 0.03, "all methods but CCSD(T) on a cluster and RPBE and ωB97M-V on a cluster": {"on_each_member's_sign": {"agree": 4, "disagree": 0}, "on_each_pair's_order": {"agree": 0, "disagree": 0, "too_close_to_tell": 6}}, "all methods": {"on_each_member's_sign": {"agree": 4, "disagree": 0}, "on_each_pair's_order": {"agree": 0, "disagree": 0, "too_close_to_tell": 6}}, "HSE06-D3(BJ) against r²SCAN+rVV10": {"on_each_member's_sign": {"agree": 4, "disagree": 0}, "on_each_pair's_order": {"agree": 0, "disagree": 0, "too_close_to_tell": 6}, "mean_difference": 0.177, "mean_absolute_difference_as_percent_of_the_mean_size": 11.8, "mean_absolute_difference_in_changes_between_members_as_percent_of_their_mean_size": null}, "rev-vdW-DF2 against r²SCAN+rVV10": {"on_each_member's_sign": {"agree": 4, "disagree": 0}, "on_each_pair's_order": {"agree": 0, "disagree": 0, "too_close_to_tell": 6}, "mean_difference": 0.13, "mean_absolute_difference_as_percent_of_the_mean_size": 8.7, "mean_absolute_difference_in_changes_between_members_as_percent_of_their_mean_size": null}, "CCSD(T) on a cluster against r²SCAN+rVV10": {"on_each_member's_sign": {"agree": 4, "disagree": 0}, "on_each_pair's_order": {"agree": 0, "disagree": 0, "too_close_to_tell": 6}, "mean_difference": 0.06, "mean_absolute_difference_as_percent_of_the_mean_size": 4.0, "mean_absolute_difference_in_changes_between_members_as_percent_of_their_mean_size": null}, "RPBE against r²SCAN+rVV10": {"on_each_member's_sign": {"agree": 4, "disagree": 0}, "on_each_pair's_order": {"agree": 0, "disagree": 0, "too_close_to_tell": 6}, "mean_difference": 0.26, "mean_absolute_difference_as_percent_of_the_mean_size": 17.3, "mean_absolute_difference_in_changes_between_members_as_percent_of_their_mean_size": null}, "ωB97M-V on a cluster against r²SCAN+rVV10": {"on_each_member's_sign": {"agree": 4, "disagree": 0}, "on_each_pair's_order": {"agree": 0, "disagree": 0, "too_close_to_tell": 6}, "mean_difference": 0.09, "mean_absolute_difference_as_percent_of_the_mean_size": 6.0, "mean_absolute_difference_in_changes_between_members_as_percent_of_their_mean_size": null}}}]}